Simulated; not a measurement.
{"subject": "A step of wet etching: the Ge–O bond of Ge(OH)₃–OGe(OH)₃, attacked in water by OH⁻, with 1 further water molecule", "context": "The cluster is a free molecule that stands for one site of GeO₂, with no lattice to hold it. The etchant is met in TMAH, KOH and ammonia baths. Clusters and etchants are crossed systematically, so this needn't be a workable etch, and one step's rate isn't a film's etch rate.", "cluster_smiles": "[OH][Ge]([OH])([OH])[O:2][Ge:1]([OH])([OH])[OH]", "etchant_smiles": "[OH-:3]", "numbered_atoms": "1 is the centre, 2 leaves it, and 3 or an atom like it attacks. Protons on N, O, S and halogens are free to move, so the names are of the starting forms.", "total_charge": -1, "method": {"search": "A learned potential (OrbMol-v2), with a correction for the solvent that we fitted to DFT, searched at random for the complexes, intermediates and saddles, with protons passing directly or by way of the other molecules. It kept only paths on which the named etchant breaks the named bond, though a water may bind the centre too, and which leave the cluster's other bonds whole. So an attack by another of the molecules, on another bond or on a capping group may be faster. Most of that search ran on a quicker network that we taught to copy the potential, which then refined the lowest. All structures are closed shells, so no path by way of radicals, or of the solid's own electrons and holes, was searched.", "structures_and_vibrations": "B3LYP-D4 in PySCF, in a C-PCM continuum of water with SMD's radii (but at least 2 Å for metals), then converged the lowest candidates, followed each saddle downhill to both its ends by relaxations in short steps, and gave the vibrations, by differences of its forces. Its basis is def2-SVP on H to F, and def2-TZVP on heavier atoms without the main groups' f functions, with diffuse functions on N, chalcogens and halogens. Every structure, vibration and energy here is from DFT or beyond. ", "energies": "Final energies are single points by PySCF, in the def2-TZVPD basis with density fitting, in SMD's continuum of water at 25 °C, with SMD18's radii for Br and I and at least 2 Å for each metal. Elements past Kr have def2's scalar-relativistic core potentials, and there is no other relativity, no spin–orbit coupling and no counterpoise correction. The second continuum is C-PCM, with 1.2 times the van der Waals radii (1.32 Å for H, and at least 2.4 Å for metals) and no surface tensions. The values in a vacuum are on the same structures. There most ions with two or more negative charges don't bind their last electrons, which only the basis holds in. CCSD(T) is a composite estimate of its basis limit in a vacuum, with ωB97M-V's solvation energy added: Hartree–Fock in quadruple zeta, MP2's correlation extrapolated from triple and quadruple zeta (both by PySCF), and Psi4's DLPNO-CCSD(T) less its local MP2 in triple zeta, with its normal cut-offs, but for a tight one on pairs and looser ones on triples. The bases are jun-cc-pV(n+d)Z for H, B to F and Al to Cl, cc-pwCVnZ for the d block, and aug-cc-pwCVnZ less its highest diffuse shell for the heavier p block, with core potentials from Cu on. The d block's outer cores and the heavier p block's d shells are correlated, and other cores are frozen. On 14 small reactions of ours, the local approximation was 0.014 eV (0.6% of their mean size) from canonical CCSD(T) on average, and at most 0.04 eV (3%), and bound every complex a little too weakly.", "charges_and_bond_orders": "Charges, Wiberg's bond orders (both in intrinsic atomic orbitals) and frontier levels are ωB97M-V's in SMD. Atoms are numbered by their lines in that point's own structure, and angles are in degrees.", "free_energies": "A free energy adds to each method's energy the zero-point and thermal terms of a rigid rotor and harmonic oscillator, with Grimme's free-rotor entropy for soft modes, at 1 mol/L. Each state is the lowest arrangement that was found for it, with no symmetry number or entropy of conformers, so values are for one bond. Changes of conformer and of hydrogen bonds, the moves of protons away from an intermediate's centre or within the reactants' and products' complexes, and a metal's uptake of water are all taken to be fast.", "barriers_and_rates": "The barrier is the largest rise in free energy along the path, from the separate reactants, their complex, or any intermediate that is reached before that rise's top. B3LYP-D4, with estimated thermal terms, judges which minima off the path are so reached. But where such a minimum seemed deep enough to raise the barrier, and its way in lay within about 30 kJ/mol of that top, ωB97M-V at 25 °C settles it for all methods. Every method's barrier is along the path that is lowest by ωB97M-V, which needn't be its own lowest. Rates are Eyring's, with no tunnelling or recrossing. The continuum is that of pure water at 25 °C at every temperature, which is a rough stand-in for a hot or concentrated bath, and its own entropy is counted in the energy. Bringing molecules together costs a gas's entropy here, so a barrier from the separate reactants probably grows too fast with temperature, by roughly 15 kJ/mol in 100 K, and these rates give no reliable activation energy."}, "known_errors": "These calculations missed their check against measurements, in every method. On 31 measured rates of molecules in water, ωB97M-V's barriers are 13 kJ/mol (17%) off on average, which is over a hundredfold in rate. It orders 49 of 53 clearly different pairs of molecules' rates rightly, but its differences are about as far off as the measured ones are large. Against 19 etch rates of Si, Ge and their compounds, each taken as one site's barrier, it's 27 kJ/mol (30%) off, and orders only 16 of 21 clear pairs rightly, so it doesn't predict selectivities. Its 22 activation energies are 30 kJ/mol (51%) too low on average. No molecule tested an oxidation, fluoride's attack on Si, or any bond of Si or Ge but Si–O, and nothing tested HfO₂, ZrO₂, a low-k film or any III–V compound but AlN. The continuum alone hydrates a small ion too weakly, so with few waters the separate reactants lie too high, by tens of kJ/mol where there are none, and the levels above them are too low. The barrier can still be much higher, with so little water to carry a proton or hydrate the group that leaves. Water's own path also runs in such a bath, so a barrier above water's doesn't mean that this etchant slows the step. In our own tests, three new searches in place of the one, with an earlier and less thorough way of following them up, moved 102 barriers by 4 kJ/mol (6%) on average, 13 of them by over 10, and by at most 26. Converging and vibrating the structures again in a triple-zeta basis on every atom moved 21 smaller cases' barriers by 1.2 kJ/mol (1.4%) on average, and by at most 4. The forces leave out the grid's response. Adding it, on a finer grid, moved 34 structures' free energies by 0.3 kJ/mol on average (0.4% of a typical barrier), and by at most 3.", "separate_reactants": {"about": "The zero of every level is the cluster alone at 1 mol/L, and the etchant together with its waters at 1 mol/L, each in the continuum.", "cluster": {"centre": "Ge6", "centre's_charge": 1.8, "centre's_neighbours": [{"atoms": "Ge6–O5", "group": "O(Ge), which leaves", "length_ang": 1.78, "bond_order": 0.73, "charge": -0.94, "hydrogen_bonds_accepted": 0}, {"atoms": "Ge6–O7", "group": "OH", "length_ang": 1.769, "bond_order": 0.79, "charge": -0.87, "hydrogen_bonds_accepted": 0, "angle_from_the_leaving_atom": 110}, {"atoms": "Ge6–O8", "group": "OH", "length_ang": 1.774, "bond_order": 0.78, "charge": -0.88, "hydrogen_bonds_accepted": 0, "angle_from_the_leaving_atom": 110}, {"atoms": "Ge6–O9", "group": "OH", "length_ang": 1.768, "bond_order": 0.79, "charge": -0.87, "hydrogen_bonds_accepted": 0, "angle_from_the_leaving_atom": 111}], "highest_filled_eV": -11.494, "lowest_empty_eV": 0.254}, "etchant_with_its_waters": {"molecules": "OH⁻ + H₂O", "highest_filled_eV": -9.357}}, "mechanism": "associative: the centre takes a new group, and the bond breaks afterwards", "lowest_path_found": [{"point": "the reactants' complex", "molecules": "Ge₂H₅O₇⁻ + 2 H₂O", "free_energy_at_25_C_kJ_per_mol": {"ωB97M-V": -47.8, "PBE0-D3(BJ)": -53.5, "r²SCAN-D4": -58.7, "LC-ωPBE-D3(BJ)": -45.1, "ωB97M-V in C-PCM": -69.6}, "energy_without_thermal_terms_by_ωB97M-V_kJ_per_mol": -110.6, "centre": "Ge6", "centre's_charge": 1.77, "centre's_neighbours": [{"atoms": "Ge6–O5", "group": "O(Ge), which leaves", "length_ang": 1.774, "bond_order": 0.75, "charge": -0.96, "hydrogen_bonds_accepted": 0}, {"atoms": "Ge6–O7", "group": "OH", "length_ang": 1.767, "bond_order": 0.79, "charge": -0.9, "hydrogen_bonds_accepted": 0, "angle_from_the_leaving_atom": 112}, {"atoms": "Ge6–O8", "group": "OH", "length_ang": 1.772, "bond_order": 0.78, "charge": -0.91, "hydrogen_bonds_accepted": 0, "angle_from_the_leaving_atom": 111}, {"atoms": "Ge6–O9", "group": "OH", "length_ang": 1.776, "bond_order": 0.78, "charge": -0.87, "hydrogen_bonds_accepted": 0, "angle_from_the_leaving_atom": 109}]}, {"point": "saddle 1", "what": "Between the two ends of its descents, Ge6–O10 forms and H12 moves from O10 to O1.", "unstable_mode_per_cm": "687i", "that_mode_mostly_changes": ["O1–H12", "O10–H12"], "free_energy_at_25_C_kJ_per_mol": {"ωB97M-V": -28.9, "PBE0-D3(BJ)": -29.0, "r²SCAN-D4": -43.2, "LC-ωPBE-D3(BJ)": -24.0, "ωB97M-V in C-PCM": -48.0}, "energy_without_thermal_terms_by_ωB97M-V_kJ_per_mol": -89.0, "centre": "Ge6", "centre's_charge": 1.71, "centre's_neighbours": [{"atoms": "Ge6–O5", "group": "O(Ge), which leaves", "length_ang": 1.81, "bond_order": 0.69, "charge": -0.96, "hydrogen_bonds_accepted": 0}, {"atoms": "Ge6–O7", "group": "OH", "length_ang": 1.8, "bond_order": 0.73, "charge": -0.91, "hydrogen_bonds_accepted": 0, "angle_from_the_leaving_atom": 116}, {"atoms": "Ge6–O8", "group": "OH", "length_ang": 1.843, "bond_order": 0.65, "charge": -0.93, "hydrogen_bonds_accepted": 0, "angle_from_the_leaving_atom": 96}, {"atoms": "Ge6–O9", "group": "OH", "length_ang": 1.804, "bond_order": 0.73, "charge": -0.89, "hydrogen_bonds_accepted": 0, "angle_from_the_leaving_atom": 120}, {"atoms": "Ge6–O10", "group": "OH₂", "length_ang": 2.098, "bond_order": 0.37, "charge": -0.78, "hydrogen_bonds_accepted": 0, "angle_from_the_leaving_atom": 87}], "other_changing_bonds": [{"atoms": "O1–H12", "length_ang": 1.259, "bond_order": 0.38}, {"atoms": "O10–H12", "length_ang": 1.169, "bond_order": 0.46}]}, {"point": "intermediate 1", "what": "an adduct", "molecules": "Ge₂H₇O₈⁻ + H₂O", "free_energy_at_25_C_kJ_per_mol": {"ωB97M-V": -59.7, "PBE0-D3(BJ)": -54.7, "r²SCAN-D4": -65.5, "LC-ωPBE-D3(BJ)": -51.7, "ωB97M-V in C-PCM": -86.7}, "energy_without_thermal_terms_by_ωB97M-V_kJ_per_mol": -129.3, "centre": "Ge6", "centre's_charge": 1.71, "centre's_neighbours": [{"atoms": "Ge6–O5", "group": "O(Ge), which leaves", "length_ang": 1.899, "bond_order": 0.55, "charge": -0.98, "hydrogen_bonds_accepted": 0}, {"atoms": "Ge6–O7", "group": "OH", "length_ang": 1.88, "bond_order": 0.6, "charge": -0.94, "hydrogen_bonds_accepted": 0, "angle_from_the_leaving_atom": 177}, {"atoms": "Ge6–O8", "group": "OH", "length_ang": 1.819, "bond_order": 0.7, "charge": -0.9, "hydrogen_bonds_accepted": 0, "angle_from_the_leaving_atom": 88}, {"atoms": "Ge6–O9", "group": "OH", "length_ang": 1.83, "bond_order": 0.66, "charge": -0.86, "hydrogen_bonds_accepted": 1, "angle_from_the_leaving_atom": 90}, {"atoms": "Ge6–O10", "group": "OH", "length_ang": 1.832, "bond_order": 0.66, "charge": -0.85, "hydrogen_bonds_accepted": 1, "angle_from_the_leaving_atom": 90}]}, {"point": "saddle 2", "what": "Between the two ends of its descents, Ge6–O5 breaks.", "unstable_mode_per_cm": "99i", "that_mode_mostly_changes": ["O5–Ge6"], "free_energy_at_25_C_kJ_per_mol": {"ωB97M-V": -22.6, "PBE0-D3(BJ)": -21.7, "r²SCAN-D4": -31.0, "LC-ωPBE-D3(BJ)": -15.7, "ωB97M-V in C-PCM": -47.2}, "energy_without_thermal_terms_by_ωB97M-V_kJ_per_mol": -85.9, "centre": "Ge6", "centre's_charge": 1.75, "centre's_neighbours": [{"atoms": "Ge6–O5", "group": "O(Ge), which leaves", "length_ang": 2.601, "bond_order": 0.14, "charge": -1.01, "hydrogen_bonds_accepted": 2}, {"atoms": "Ge6–O7", "group": "OH", "length_ang": 1.778, "bond_order": 0.77, "charge": -0.89, "hydrogen_bonds_accepted": 0, "angle_from_the_leaving_atom": 71}, {"atoms": "Ge6–O8", "group": "OH", "length_ang": 1.772, "bond_order": 0.79, "charge": -0.89, "hydrogen_bonds_accepted": 0, "angle_from_the_leaving_atom": 84}, {"atoms": "Ge6–O9", "group": "OH", "length_ang": 1.803, "bond_order": 0.7, "charge": -0.85, "hydrogen_bonds_accepted": 1, "angle_from_the_leaving_atom": 81}, {"atoms": "Ge6–O10", "group": "OH", "length_ang": 1.801, "bond_order": 0.72, "charge": -0.9, "hydrogen_bonds_accepted": 0, "angle_from_the_leaving_atom": 168}]}, {"point": "the products' complex", "molecules": "GeH₅O₅⁻ + GeH₄O₄", "free_energy_at_25_C_kJ_per_mol": {"ωB97M-V": -52.1, "PBE0-D3(BJ)": -48.7, "r²SCAN-D4": -60.1, "LC-ωPBE-D3(BJ)": -44.4, "ωB97M-V in C-PCM": -75.2}, "energy_without_thermal_terms_by_ωB97M-V_kJ_per_mol": -125.0, "centre": "Ge6", "centre's_charge": 1.71, "centre's_neighbours": [{"atoms": "Ge6–O5", "group": "OH(Ge), which leaves", "length_ang": 3.997, "bond_order": 0, "charge": -0.92, "hydrogen_bonds_accepted": 0}, {"atoms": "Ge6–O7", "group": "OH", "length_ang": 1.824, "bond_order": 0.7, "charge": -0.9, "hydrogen_bonds_accepted": 0}, {"atoms": "Ge6–O8", "group": "OH", "length_ang": 1.835, "bond_order": 0.66, "charge": -0.86, "hydrogen_bonds_accepted": 1}, {"atoms": "Ge6–O9", "group": "OH", "length_ang": 1.834, "bond_order": 0.66, "charge": -0.86, "hydrogen_bonds_accepted": 1}, {"atoms": "Ge6–O10", "group": "OH", "length_ang": 1.899, "bond_order": 0.56, "charge": -0.87, "hydrogen_bonds_accepted": 1}, {"atoms": "Ge6–O11", "group": "OH", "length_ang": 1.881, "bond_order": 0.6, "charge": -0.94, "hydrogen_bonds_accepted": 0}]}], "barrier": {"at_25_C_kJ_per_mol": {"ωB97M-V": 37.1, "PBE0-D3(BJ)": 33.0, "r²SCAN-D4": 34.5, "LC-ωPBE-D3(BJ)": 36.0, "ωB97M-V in C-PCM": 39.5}, "range_over_the_methods_kJ_per_mol": 6.5, "that_range_as_percent_of_ωB97M-V's_barrier": 18, "by_ωB97M-V_it_runs": "from intermediate 1 to saddle 2", "its_parts_by_ωB97M-V_kJ_per_mol": {"energy_in_a_vacuum": 56.3, "the_continuum": -12.9, "zero_point_energy": -3.8, "thermal_enthalpy": -0.3, "minus_T_times_entropy": -2.2}, "the_same_rise_by_the_structures'_B3LYP-D4_kJ_per_mol": 30.3}, "rates": [{"celsius": 25, "barrier_by_ωB97M-V_kJ_per_mol": 37.1, "log10_of_the_rate_per_second_with_1_mol_per_L_of_etchant": {"ωB97M-V": 6.3, "PBE0-D3(BJ)": 7.0, "r²SCAN-D4": 6.7, "LC-ωPBE-D3(BJ)": 6.5, "ωB97M-V in C-PCM": 5.9}, "log10_of_the_dilute_rate_constant_from_the_separate_reactants_by_ωB97M-V_L_per_mol_s": "so high that the reactants' meeting would limit it"}, {"celsius": 80, "barrier_by_ωB97M-V_kJ_per_mol": 36.9, "log10_of_the_rate_per_second_with_1_mol_per_L_of_etchant": {"ωB97M-V": 7.4, "PBE0-D3(BJ)": 8.0, "r²SCAN-D4": 7.8, "LC-ωPBE-D3(BJ)": 7.6, "ωB97M-V in C-PCM": 7.1}}], "net_reaction": {"about": "That bond's reaction with the neutral reagent, between separate molecules in the continuum with no explicit water, each at 1 mol/L but for water, which is pure. Against eight measured equilibria, ωB97M-V's net reactions are 28 kJ/mol (109%) too favourable for the four in which HF replaces a borate's OH, and 6 (47%) off on average for the rest.", "smiles": "O + [OH][Ge]([OH])([OH])[O][Ge]([OH])([OH])[OH] >> [OH][Ge]([OH])([OH])[OH] + [OH][Ge]([OH])([OH])[OH]", "free_energy_at_25_C_kJ_per_mol": {"ωB97M-V": -7.4, "PBE0-D3(BJ)": -7.2, "r²SCAN-D4": -7.9, "LC-ωPBE-D3(BJ)": -6.9, "CCSD(T)": -6.5, "ωB97M-V in C-PCM": -3.5}, "energy_without_thermal_terms_by_ωB97M-V_kJ_per_mol": 12.1}, "other_saddles_or_held_points": {"about": "These are the structures' own B3LYP-D4 energies, with no thermal terms, above the reactants' complex. None is on the paths above.", "list": [{"between": ["intermediate 1", "an adduct"], "is_a_saddle": true, "energy_kJ_per_mol": 43.4, "changing_bonds_ang": ["Ge–O 2.55"]}]}, "starts_in_the_search": 11047, "series": ["Ge–OGe(OH)₃, with OH or F on the centre, in which what changes is the number of F groups on the centre", "Ge(OH)₃ bound to a bridge or a halogen, in which what changes is the group that leaves", "M(OH)₃–OM(OH)₃, in which what changes is the element M", "Ge(OH)₃–OGe(OH)₃ with each etchant"], "structures_ang": {"the separate cluster": ["O -1.713 0.677 0.645", "Ge -0.489 -0.357 1.429", "O 0.066 0.239 2.997", "O -1.063 -1.975 1.843", "O 0.837 -0.387 0.258", "Ge 0.955 0.186 -1.424", "O 2.352 1.255 -1.607", "O -0.570 0.955 -1.904", "O 1.410 -1.136 -2.508", "H -2.595 0.633 1.051", "H 0.411 1.146 2.950", "H -1.401 -2.460 1.071", "H 2.268 2.072 -1.087", "H -1.192 0.974 -1.143", "H 0.725 -1.821 -2.571"], "the reactants' complex": ["O 0.564 0.139 -1.662", "Ge 0.693 -1.369 -0.848", "O 2.381 -1.954 -0.632", "O -0.148 -2.769 -1.590", "O -0.062 -1.385 0.783", "Ge -0.702 -0.060 1.774", "O -2.201 0.597 1.108", "O 0.541 1.160 2.099", "O -1.226 -0.726 3.335", "O 1.546 2.103 -0.216", "O -1.809 1.240 -1.473", "H 1.184 1.374 -0.814", "H 2.992 -1.216 -0.475", "H 0.149 -2.930 -2.500", "H -2.104 0.843 0.144", "H 0.922 1.544 1.258", "H -0.485 -1.064 3.863", "H 1.084 2.910 -0.488", "H -0.909 0.794 -1.598", "H -2.412 0.770 -2.068"], "saddle 1": ["O 0.351 0.119 -1.909", "Ge 0.927 -1.287 -1.051", "O 2.486 -1.960 -1.599", "O -0.093 -2.741 -1.243", "O 1.074 -0.861 0.676", "Ge 0.174 0.408 1.603", "O -1.602 0.473 1.320", "O 0.056 -0.549 3.173", "O 1.094 1.678 2.497", "O 0.453 1.666 -0.053", "O -2.318 0.417 -1.406", "H 0.398 1.008 -1.018", "H 3.188 -1.290 -1.610", "H -1.022 -2.554 -1.030", "H -1.841 0.578 0.370", "H -0.456 -1.359 3.035", "H 1.367 2.368 1.873", "H -0.243 2.339 -0.108", "H -1.385 0.293 -1.719", "H -2.606 1.254 -1.801"], "intermediate 1": ["O -2.677 -1.317 1.996", "Ge -1.700 -0.860 0.571", "O -1.666 -2.402 -0.301", "O -2.569 0.380 -0.381", "O -0.120 -0.271 1.033", "Ge 0.955 1.117 0.309", "O 1.983 2.544 -0.354", "O 1.910 1.113 1.857", "O -0.547 2.133 0.053", "O 1.470 -0.007 -1.042", "O 0.501 -2.353 -1.935", "H -2.907 -0.549 2.543", "H -0.891 -2.440 -0.924", "H -1.994 1.184 -0.368", "H 2.924 2.405 -0.170", "H 1.555 0.420 2.435", "H -0.313 2.972 -0.374", "H 2.052 0.467 -1.657", "H 1.142 -3.036 -1.685", "H 0.893 -1.500 -1.608"], "saddle 2": ["O 2.353 0.888 -0.548", "Ge 1.100 0.290 -1.684", "O 0.592 1.639 -2.761", "O 1.956 -0.685 -2.924", "O -0.194 -0.490 -0.851", "Ge -0.341 -0.708 1.736", "O 0.346 -2.202 1.058", "O -2.059 -0.352 1.497", "O 0.703 0.759 1.642", "O -0.284 -1.183 3.472", "O -2.591 0.442 -1.077", "H 1.930 0.904 0.343", "H 0.014 2.268 -2.301", "H 2.322 -1.503 -2.553", "H 0.348 -2.010 0.093", "H -2.298 -0.017 0.596", "H 1.035 0.989 2.526", "H -0.758 -0.556 4.040", "H -1.632 0.122 -1.134", "H -2.543 1.406 -1.169"], "the products' complex": ["O 0.218 2.215 -1.218", "Ge 1.726 1.284 -1.126", "O 1.574 -0.307 -1.906", "O 2.883 2.264 -2.044", "O 2.257 1.114 0.558", "Ge -1.228 -0.833 0.766", "O -1.918 -1.650 2.244", "O -0.240 -1.751 -0.478", "O -1.475 0.970 0.537", "O 0.379 -0.391 1.678", "O -2.779 -1.263 -0.207", "H 1.574 0.554 1.039", "H 0.931 -0.873 -1.400", "H 3.749 1.836 -2.138", "H -1.319 -1.522 2.997", "H -0.842 -2.181 -1.106", "H -2.336 1.101 0.110", "H 0.848 -1.201 1.929", "H -0.436 1.816 -0.585", "H -3.566 -1.180 0.351"]}, "run_times": ["search by a learned potential (OrbMol-v2) plus a model of solvation, 2 runs (15 to 20 atoms): 130 to 1,151 s each on 16 vCPUs (AMD EPYC).", "convergence of saddles, with the descents to their ends, by B3LYP-D4 in C-PCM water, in PySCF, 4 runs (20 atoms): 399 to 638 s each on 8 vCPUs (AMD EPYC).", "relaxation of the lowest candidates by B3LYP-D4 in C-PCM water, in PySCF, 4 runs (15 to 20 atoms): 293 to 366 s each on 8 vCPUs (AMD EPYC, Intel Xeon).", "vibrations by B3LYP-D4 in C-PCM water, in PySCF, 6 runs (15 to 20 atoms): 256 to 583 s each on 16 vCPUs (AMD EPYC, Intel Xeon).", "def2-TZVPD single points in PySCF, in four functionals in SMD water, and in ωB97M-V also in C-PCM and a vacuum, 10 runs (3 to 20 atoms): 18 to 789 s each on 4 vCPUs (AMD EPYC).", "search by a learned potential (OrbMol-v2) plus a model of solvation, 3 runs (3 to 9 atoms): 10 to 234 s each on 4 vCPUs (AMD EPYC, Intel Xeon).", "relaxation of the lowest candidates by B3LYP-D4 in C-PCM water, in PySCF, 3 runs (3 to 9 atoms): 17 to 86 s each on 4 vCPUs (AMD EPYC, Intel Xeon).", "vibrations by B3LYP-D4 in C-PCM water, in PySCF, 3 runs (3 to 9 atoms): 7 to 126 s each on 4 vCPUs (AMD EPYC)."]}